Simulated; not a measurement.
{"material": "amorphous B₄₉N₂₇Si₁₈C₆ at 2.467 g/cm³", "family": "covalent amorphous films", "design": {"base": "B", "second": "N", "second_percent": 27, "third": "C", "third_percent": 6, "fourth": "Si", "fourth_percent": 18, "packing": 86}, "nominal_atomic_percent": {"B": 49.0, "C": 6.0, "N": 27.0, "Si": 18.0}, "method": "One cell of this glass, which learned potentials quenched from the melt and DFT then relaxed. One cell's values scatter about the glass's. Springs hindered gas molecules from forming while it was hot, and where there is Si they also hinder any O from bonding to C or H. The density is an input. So fast a quench leaves far more dangling bonds than a real film has, and the composition may really crystallise or unmix. VASP then calculated the cells in r²SCAN+rVV10 at one k-point, without spin. A learned potential proposes how the ions follow a strain or a field, and directions in which it slides are pinned. That can leave one cell's modulus a fifth too high. The moduli are Voigt's averages, an upper bound. Neighbours are counted within 0.4 Å of the sum of their covalent radii but not across four-membered rings, and their means are over the atoms other than hydrogen. The mean bond length averages each kind of bond's median, and leaves out bonds to hydrogen. The formation energy is from the elements' crystals and molecules, with no correction. The electrons' responses are plain r²SCAN's. The spectrum is of independent electrons on a finer mesh, with the empty bands raised by HSE06's shift. The index is at 633 nm, from ε∞ in a finite field, with that spectrum's dispersion.", "check_against_measurements": {"summary": "Against measurements on deposited films, at their measured densities, this method's mean error, and its root-mean-square error in a change, were: Young's modulus 15% high and 31% (9 cases, and 4 with no value); index 31% high and 76% (10 cases, and 7 with no value); dielectric constant κ 4% low and 23% (13 cases, and 1 with no value). Over amorphous materials of all sorts, they were 1% high and 2% for 50 bond lengths, and 1% high and 13% for 53 coordination numbers. The index did no better than predicting no change. No formation energy or thermal conductivity was compared.", "properties": {"Young's modulus": {"bar": "missed, with an error in a change of 31%, against a bar of 22% and 143% for predicting no change", "least_change_taken_as_resolved": "37%"}, "dielectric constant κ": {"bar": "missed, with an error in a change of 23%, against a bar of 15% and 40% for predicting no change", "least_change_taken_as_resolved": "27%"}, "mean bond length": {"bar": "missed, with an error in a change of 2.7% among films, against a bar of 2% and 22% for predicting no change", "least_change_taken_as_resolved": "4%"}, "mean coordination number": {"bar": "missed, with an error in a change of 13% (15% among films), against a bar of 10% and 69% for predicting no change", "least_change_taken_as_resolved": "17%"}}, "failed": {"refractive index": "an error in a change of 76%, against a bar of 3.5% and 18% for predicting no change"}}, "atoms_in_the_cell": {"B": 49, "C": 6, "N": 27, "Si": 18}, "density_g_per_cm3": 2.467, "youngs_modulus_gpa": 212.917, "mean_coordination": 3.82, "mean_bond_length_angstrom": 1.731, "formation_energy_ev_per_atom": -0.27, "pressure_gpa": -5.055, "bulk_modulus_gpa": 116.671, "shear_modulus_gpa": 89.024, "hse06_gap_between_levels_at_gamma_ev": 0.884, "failures": ["It gave no response to a field. Its ε∞ was very uneven or far too large, as a level in the gap can make it, and is left out."], "structure_from_the_learned_potential": {"cubic_cell_side_angstrom": 10.0, "positions_angstrom": {"B": [[7.395, 9.247, 8.074], [3.917, 9.534, 2.959], [5.76, 0.403, 6.302], [3.967, 7.777, 2.698], [0.213, 4.291, 5.99], [0.939, 2.749, 3.06], [5.03, 5.108, 7.51], [5.782, 9.665, 0.502], [1.186, 6.837, 1.192], [9.64, 7.482, 4.541], [9.657, 1.455, 6.621], [1.913, 0.401, 6.624], [2.375, 2.345, 2.049], [7.989, 6.95, 9.663], [8.712, 3.952, 4.201], [8.749, 6.208, 5.542], [7.321, 8.757, 9.817], [9.795, 3.178, 0.388], [5.478, 0.862, 9.021], [9.375, 0.456, 0.17], [5.997, 4.434, 4.378], [3.001, 3.987, 4.553], [4.51, 9.208, 1.529], [1.237, 3.923, 4.43], [7.663, 4.696, 0.333], [7.912, 7.31, 4.568], [2.547, 6.575, 2.351], [9.735, 7.536, 1.724], [1.1, 3.513, 1.472], [9.639, 1.744, 3.401], [5.017, 6.138, 6.162], [1.439, 6.722, 6.239], [2.878, 3.76, 1.241], [5.748, 8.989, 8.898], [8.909, 7.464, 7.244], [4.179, 7.235, 9.619], [8.051, 7.688, 1.165], [1.875, 5.149, 1.284], [3.542, 5.092, 2.01], [9.599, 6.39, 3.064], [2.536, 2.498, 3.782], [7.52, 4.796, 2.238], [0.458, 4.491, 2.873], [5.461, 2.982, 2.691], [4.694, 2.581, 5.79], [8.068, 9.655, 6.005], [5.786, 0.293, 2.207], [3.757, 3.425, 2.769], [7.053, 6.148, 0.986]], "C": [[8.664, 4.597, 5.652], [8.919, 4.938, 2.969], [9.946, 7.043, 6.132], [3.421, 3.466, 5.916], [8.334, 9.85, 9.216], [1.344, 5.898, 9.925]], "N": [[5.492, 5.652, 4.864], [2.905, 2.516, 8.601], [3.876, 5.02, 8.429], [8.846, 6.666, 8.493], [4.57, 1.122, 5.762], [9.322, 1.913, 9.982], [2.331, 7.088, 7.32], [4.618, 7.568, 5.926], [9.768, 0.294, 3.224], [7.942, 8.525, 6.934], [8.436, 2.255, 7.242], [1.935, 9.775, 5.28], [6.056, 0.014, 7.745], [0.764, 4.384, 7.358], [9.37, 0.251, 5.888], [2.874, 9.856, 7.554], [6.408, 4.145, 3.001], [6.03, 1.644, 2.851], [1.082, 1.643, 6.875], [6.795, 7.78, 3.915], [6.134, 3.12, 5.307], [6.24, 4.281, 7.791], [4.635, 8.091, 8.623], [6.917, 0.38, 5.445], [6.477, 1.952, 9.269], [8.997, 4.319, 9.833], [8.529, 2.442, 4.019]], "Si": [[2.597, 0.403, 1.276], [3.597, 8.261, 7.19], [1.872, 5.913, 4.217], [3.255, 0.691, 4.483], [6.133, 3.599, 9.472], [2.71, 6.275, 8.799], [6.992, 8.722, 2.443], [7.425, 3.614, 6.671], [6.958, 1.768, 4.325], [9.966, 5.307, 8.816], [0.3, 9.439, 4.667], [3.408, 0.892, 8.931], [4.925, 6.473, 1.33], [2.033, 3.087, 7.23], [0.321, 9.515, 1.697], [8.073, 1.613, 8.819], [5.141, 7.286, 4.244], [3.823, 3.663, 9.541]]}}, "structure_relaxed_by_dft": {"cubic_cell_side_angstrom": 10.0, "positions_angstrom": {"B": [[7.363, 9.222, 8.05], [4.336, 9.505, 3.297], [5.759, 0.387, 6.313], [4.012, 7.942, 2.712], [0.251, 4.367, 5.934], [0.973, 2.794, 3.155], [5.086, 5.13, 7.558], [5.367, 9.786, 0.544], [1.134, 6.821, 1.17], [9.8, 7.514, 4.523], [9.646, 1.442, 6.588], [1.894, 0.393, 6.62], [2.391, 2.333, 2.118], [8.126, 6.885, 9.621], [8.686, 3.956, 4.226], [8.713, 6.141, 5.577], [7.381, 8.62, 9.7], [9.831, 3.064, 0.347], [5.47, 0.826, 8.987], [9.383, 0.362, 0.162], [6.023, 4.474, 4.421], [3.002, 4.168, 4.309], [4.221, 9.457, 1.667], [1.224, 4.167, 4.368], [7.739, 4.576, 0.147], [8.011, 7.205, 4.503], [2.518, 6.633, 2.337], [9.65, 7.539, 1.713], [1.066, 3.442, 1.496], [9.673, 1.784, 3.43], [5.077, 6.19, 6.21], [1.456, 6.746, 6.242], [2.864, 3.771, 1.233], [5.76, 8.916, 8.936], [8.938, 7.477, 7.205], [4.114, 7.19, 9.69], [7.895, 7.627, 1.08], [1.749, 5.104, 1.367], [3.374, 5.067, 2.249], [9.496, 6.5, 3.112], [2.645, 2.512, 3.905], [7.51, 4.911, 2.336], [0.447, 4.496, 2.803], [5.452, 3.017, 2.697], [4.718, 2.554, 5.684], [8.071, 9.662, 5.975], [5.664, 0.302, 2.384], [3.759, 3.411, 2.72], [7.458, 6.0, 0.955]], "C": [[8.673, 4.56, 5.68], [8.909, 4.971, 3.015], [9.947, 6.999, 6.11], [3.349, 3.35, 5.558], [8.315, 9.747, 9.236], [1.312, 5.852, 9.928]], "N": [[5.509, 5.708, 4.895], [2.992, 2.549, 8.452], [3.906, 5.018, 8.412], [8.918, 6.632, 8.43], [4.588, 1.134, 5.827], [9.334, 1.802, 9.952], [2.338, 7.084, 7.339], [4.668, 7.61, 5.969], [9.743, 0.318, 3.187], [7.947, 8.533, 6.922], [8.416, 2.194, 7.231], [1.948, 9.804, 5.27], [5.996, 9.966, 7.765], [0.838, 4.389, 7.309], [9.374, 0.24, 5.852], [2.844, 9.845, 7.565], [6.414, 4.196, 3.042], [6.026, 1.697, 2.889], [1.073, 1.636, 6.856], [6.909, 7.797, 3.875], [6.133, 3.144, 5.336], [6.245, 4.222, 7.816], [4.621, 8.054, 8.703], [6.912, 0.391, 5.452], [6.474, 1.859, 9.308], [9.059, 4.178, 9.7], [8.541, 2.466, 4.027]], "Si": [[2.498, 0.481, 1.158], [3.614, 8.257, 7.255], [1.73, 6.16, 4.183], [3.335, 0.64, 4.579], [6.126, 3.531, 9.487], [2.7, 6.242, 8.822], [6.989, 8.761, 2.425], [7.442, 3.586, 6.684], [6.982, 1.793, 4.34], [0.03, 5.243, 8.751], [0.326, 9.461, 4.614], [3.296, 0.903, 8.923], [4.598, 6.505, 1.519], [2.053, 3.078, 7.091], [0.319, 9.509, 1.681], [8.079, 1.538, 8.801], [5.229, 7.389, 4.297], [3.814, 3.657, 9.514]]}}, "run_times": ["melt and quenches on learned NEPs in LAMMPS, and an anneal on PET-MAD-S 1.6, 6 runs (100 atoms): 6,175 to 6,387 s each on 4 vCPUs (AMD EPYC).", "r²SCAN+rVV10 relaxation in VASP, 6 runs (100 atoms): 437 to 1,070 s each on 16 vCPUs (AMD EPYC, Intel Xeon).", "r²SCAN response to a field in VASP, with no result: 64 s on 16 vCPUs (AMD EPYC).", "r²SCAN+rVV10 elastic constants in VASP, 6 runs (100 atoms): 476 to 1,314 s each on 16 vCPUs (AMD EPYC, Intel Xeon).", "HSE06 levels in VASP, 4 runs (100 atoms): 56 to 113 s each on 16 vCPUs (AMD EPYC).", "r²SCAN optical spectrum in VASP, 4 runs (100 atoms): 206 to 463 s each on 16 vCPUs (AMD EPYC, Intel Xeon).", "r²SCAN response to a field in VASP, 3 runs (100 atoms): 968 to 1,512 s each on 16 vCPUs (AMD EPYC).", "r²SCAN+rVV10 force constants in VASP, 3 runs (100 atoms): 589 to 650 s each on 16 vCPUs (AMD EPYC, Intel Xeon)."]}